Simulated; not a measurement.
{"formula": "MgPdAu", "space_group": "Cm", "property": "electric field gradients and quadrupole couplings", "method": {"name": "r²SCAN", "program": "our DFT code", "known_error": "These runs use's own PAW data, which differ from the ground state's."}, "notes": ["The gradients are for atoms at rest. Vzz is the tensor's principal value of largest size. A coupling is the size of eQVzz/h, for the isotope's tabulated quadrupole moment Q (Stone, IAEA, INDC(NDS)-0833, 2021). A site's number counts its element's sites in the structure's order.", "Spin–orbit coupling is left out, which can move the gradients at and beside Au. In our tests it moved some heavy elements' by next to nothing, and Bi's in Bi₂Se₃ by over half."], "caution": "Some of these results are doubtful; see the notes after them.", "values": {"sites": {"Mg1": {"Vzz_1e21_V_per_m2": 0.65, "asymmetry": 0.49, "isotope": "25Mg", "quadrupole_coupling_size_MHz": 3.12, "highest_NQR_line_MHz": 0.896}, "Mg2": {"Vzz_1e21_V_per_m2": -0.51, "asymmetry": 0.86, "isotope": "25Mg", "quadrupole_coupling_size_MHz": 2.47, "highest_NQR_line_MHz": 0.669}, "Pd1": {"Vzz_1e21_V_per_m2": 5.16, "asymmetry": 0.07, "isotope": "105Pd", "quadrupole_coupling_size_MHz": 82.3, "highest_NQR_line_MHz": 24.7}, "Pd2": {"Vzz_1e21_V_per_m2": 6.5, "asymmetry": 0.87, "isotope": "105Pd", "quadrupole_coupling_size_MHz": 104, "highest_NQR_line_MHz": 28.0}, "Au1": {"Vzz_1e21_V_per_m2": 13.7, "asymmetry": 0.9, "Vzz_axis": "along b", "isotope": "197Au", "quadrupole_coupling_size_MHz": 181, "highest_NQR_line_MHz": 102}, "Au2": {"Vzz_1e21_V_per_m2": 14.8, "asymmetry": 0.09, "Vzz_axis": "at 52° to its shortest bond (to Mg)", "isotope": "197Au", "quadrupole_coupling_size_MHz": 196, "highest_NQR_line_MHz": 98.3}}}, "structure": {"cell": {"a": 8.778, "b": 4.089, "c": 5.621, "beta": 104.65}, "sites": [["Mg", "2a", 0, 0, 0], ["Mg", "2a", 0.3107, 0, 0.6356], ["Pd", "2a", 0.3282, 0, 0.1324], ["Pd", "2a", 0.6549, 0, 0.8137], ["Au", "2a", 0.6566, 0, 0.3095], ["Au", "2a", 0.984, 0, 0.4967]], "relaxed_in": "r²SCAN", "starting_structure": "a calculated one from the Open Quantum Materials Database"}, "ground_state": {"method": "r²SCAN", "program": "our DFT code", "energy_above_hull_meV_per_atom": 13, "magnetic_order": "none"}, "notes_on_the_results": {"notes": ["By Löwdin's projections in our DFT code, Au1's d orbitals hold 9.79 electrons, and dxy + dx²−y² − (dxz + dyz)/2 − dz² is −0.02, with z along the axis of Vzz; Au2's d orbitals hold 9.79 electrons, and dxy + dx²−y² − (dxz + dyz)/2 − dz² is 0.00, with z along the axis of Vzz. These counts move charge from anions to cations, so they compare only between sites with like neighbours, and to about 0.03 electron. A positive imbalance makes Vzz more positive, but uneven p orbitals, which aren't counted, often outweigh it.", "The gradient at Pd1 and Pd2 is what is left of large parts that cancel. In our repeats of gradients over 0.3 × 10²¹ V/m² that passed our other checks, our DFT code's and VASP's sizes differed by over a quarter at 3 of 36 sites of Pd.", "The gradient at Au1 and Au2 is less sure than the known error says. Those of linear gold(I) were 11 to 38% too small, and those of square-planar gold(III) up to 1.9 mm/s off, most of all where the measured one is near zero.", "At Mg1, Mg2, Pd1 and Pd2, a coarser mesh of k-points may change the gradient by up to a quarter, or by 0.04 × 10²¹ V/m² where it is small.", "Where the asymmetry is near 1, Vzz's sign and axis say little."]}, "run_times": {"this_property": ["Our DFT code, r²SCAN single point with electric field gradients (6 atoms, 4,320 k-points): 49 s on 16 vCPUs (Intel Xeon).", "Our DFT code, r²SCAN single point with electric field gradients on a coarser k-mesh as a check (6 atoms, 1,944 k-points): 97 s on 4 vCPUs (Intel Xeon).", "Our DFT code, r²SCAN single point (6 atoms, 972 k-points): 51 s on 4 vCPUs (AMD EPYC).", "Together these used 23 vCPU-minutes."]}}